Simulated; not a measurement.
{"material": "Sr(111) on ZrO₂(101) (tetragonal zirconia structure)", "family": "metal films on ceramics with which they would react", "design": {"metal": "Sr(111)", "substrate": "t-ZrO2(101)"}, "interface": "Sr(111) on ZrO₂(101) (tetragonal zirconia structure)", "metal_structure": "fcc", "model": "A clean film on a clean face, at 0 K. It is strained to a common cell with at least six of its atoms to a layer, and never to a smaller one or a multiple of that, even where the two lattices match, so it usually meets the face at many different sites. The work of adhesion is the work to part them, or twice the metal's surface energy if that is less. The contact angle follows from it by the Young–Dupré equation.", "method": "r²SCAN+rVV10 with PAW at 450 eV, in the DFT code. The learned potential PET-MAD searched for the face's reconstruction and the film's placing, and DFT relaxed the lowest that it found, with the ceramic's lower half held and the film's outer layers rigid. There is no dipole correction. Each material's crystal and surface energy, and an insulator's band edges, were calculated once beforehand, and aren't among this design's timed runs.", "check_against_measurements": {"summary": "This method failed its check. On 45 pairs that would react, changes in the work of adhesion were 1.3 J/m² from those of liquid drops, mostly read at second hand, where 0.45 was allowed and predicting none gives 0.94. Under half of the large changes had the right sign. The drops' works were divided by 0.78, for temperature. A real drop lies on the products of its reaction, while this film lies on the unreacted crystal. The angle was not scored, and the height and any barrier are unchecked.", "properties": {}}, "warnings": ["To fit the cell, the film is strained by over 7% in one direction, far more than a thick film would hold. The work to part is that strained film's, while the metal's surface energy, which sets the contact angle and caps the work of adhesion, is the unstrained one.", "A barrier below about 1 eV may be no barrier at all, since r²SCAN's Fermi level stops near its own conduction edge, which lies up to 0.8 eV below HSE06's."], "work_of_adhesion_J_per_m2": 0.86, "work_to_part_J_per_m2": 0.88, "work_to_part_before_sides_relax_J_per_m2": 1.44, "work_to_part_by_PET_MAD_J_per_m2": 0.83, "given_back_as_sides_relax_J_per_m2": {"film": 0.07, "ceramic": 0.49}, "contact_angle_degrees": 0, "metal_surface_energy_J_per_m2": 0.43, "ceramic_surface_energy_mean_of_both_faces_J_per_m2": 1.48, "first_layer_above_highest_ceramic_atom_angstrom": 1.84, "first_layer_to_nearest_ceramic_atom": {"Sr–O": {"least_angstrom": 2.41, "mean_angstrom": 2.54, "film_atoms": 7, "film_atoms_near_the_least": 7, "near_means_within_angstrom": 0.35}, "Sr–Zr": {"least_angstrom": 3.38, "mean_angstrom": 3.49, "film_atoms": 7, "film_atoms_near_the_least": 7, "near_means_within_angstrom": 0.35}}, "in_the_top_angstrom_of_a_cell_of_the_bare_face": "2 O and 2 Zr", "area_angstrom2": 113.6, "film_principal_strains": [0.0861, -0.0624], "angle_as_laid_between_film_shortest_in_plane_bond_and_face_shortest_repeat_degrees": 26.7, "k_mesh": [4, 2, 1], "electron_barrier_with_HSE06_edges_eV": 0.51, "ceramic_HSE06_gap_on_its_mesh_eV": 5.71, "barrier_range_over_the_middle_atoms_eV": 0.93, "barrier_definition": "The bulk's HSE06 conduction edge, lined up on the electrostatic potential at the slab's middle atoms, less the slab's r²SCAN+rVV10 Fermi level. The range is the span of those atoms' line-ups. That span is between single sites of a thin, relaxed slab, and isn't the mean's error. In 173 test designs the innermost atoms alone moved the mean by at most about 0.25 eV.", "bulk_HSE06_and_r2SCAN_edges_seconds_on_16_CPUs": 43, "structure_relaxed_by_PET_MAD": {"cell_angstrom": [[-6.321, 3.593, 0.0], [-6.321, -14.374, 0.0], [0.0, 0.0, 31.513]], "elements": ["O", "O", "O", "O", "O", "O", "O", "O", "O", "O", "Zr", "Zr", "Zr", "Zr", "Zr", "Zr", "Zr", "Zr", "Zr", "Zr", "O", "O", "O", "O", "O", "O", "O", "O", "O", "O", "O", "O", "O", "O", "O", "O", "O", "O", "O", "O", "Zr", "Zr", "Zr", "Zr", "Zr", "Zr", "Zr", "Zr", "Zr", "Zr", "O", "O", "O", "O", "O", "O", "O", "O", "O", "O", "O", "O", "O", "O", "O", "O", "O", "O", "O", "O", "Zr", "Zr", "Zr", "Zr", "Zr", "Zr", "Zr", "Zr", "Zr", "Zr", "O", "O", "O", "O", "O", "O", "O", "O", "O", "O", "Sr", "Sr", "Sr", "Sr", "Sr", "Sr", "Sr", "Sr", "Sr", "Sr", "Sr", "Sr", "Sr", "Sr", "Sr", "Sr", "Sr", "Sr", "Sr", "Sr", "Sr", "Sr", "Sr", "Sr", "Sr", "Sr", "Sr", "Sr"], "positions_angstrom": [[-7.342, -8.796, 5.5], [-7.342, -5.202, 5.5], [-7.342, -1.609, 5.5], [-7.342, -12.389, 5.5], [-1.021, -1.609, 5.5], [-10.836, -10.736, 5.751], [-10.836, -7.143, 5.751], [-4.515, -7.143, 5.751], [-4.515, 0.044, 5.751], [-4.515, -3.549, 5.751], [-11.81, -8.908, 6.36], [-5.489, -8.908, 6.36], [-5.489, -5.314, 6.36], [-5.489, 1.873, 6.36], [-5.489, -1.721, 6.36], [-8.568, -10.854, 6.455], [-8.568, -7.261, 6.455], [-8.568, -3.668, 6.455], [-2.247, -0.074, 6.455], [-2.247, -3.668, 6.455], [-9.403, -8.99, 7.049], [-9.403, -5.397, 7.049], [-3.082, -5.397, 7.049], [-9.403, -12.584, 7.049], [-3.082, -1.803, 7.049], [-6.687, -10.671, 7.276], [-6.687, -7.078, 7.276], [-6.687, -3.484, 7.276], [-0.366, 0.109, 7.276], [-6.687, 0.109, 7.276], [-11.578, -8.886, 8.438], [-5.256, -8.886, 8.438], [-5.256, -5.293, 8.438], [-5.256, 1.894, 8.438], [-5.256, -1.7, 8.438], [-8.82, -10.78, 8.737], [-8.82, -7.187, 8.737], [-8.82, -3.594, 8.737], [-2.499, -0.0, 8.737], [-2.499, -3.594, 8.737], [-9.674, -8.984, 9.327], [-9.674, -5.39, 9.327], [-3.353, -5.39, 9.327], [-3.353, 1.797, 9.327], [-3.353, -1.797, 9.327], [-6.514, -10.78, 9.327], [-6.514, -7.187, 9.327], [-6.514, -3.594, 9.327], [-0.192, 0.0, 9.327], [-6.514, -0.0, 9.327], [-7.344, -8.952, 10.063], [-7.39, -5.359, 10.114], [-7.276, -1.775, 10.079], [-7.356, -12.611, 9.91], [-1.117, -1.787, 10.041], [-10.924, -10.713, 10.262], [-10.935, -7.093, 10.206], [-4.682, -7.053, 10.248], [-4.639, 0.163, 10.243], [-4.685, -3.632, 10.312], [-9.516, -8.864, 11.426], [-9.643, -5.26, 11.409], [-3.122, -5.427, 11.541], [-9.402, -12.465, 11.491], [-3.363, -1.729, 11.388], [-6.711, -10.87, 11.694], [-6.73, -7.103, 11.985], [-6.807, -3.596, 12.185], [-0.254, -0.074, 11.927], [-6.605, 0.185, 11.957], [-7.559, -9.063, 12.191], [-7.858, -5.358, 12.311], [-7.547, -1.569, 12.461], [-7.518, -12.683, 12.476], [-1.512, -1.716, 12.189], [-10.622, -10.775, 12.313], [-10.818, -7.222, 12.256], [-4.524, -7.164, 12.338], [-4.424, 0.077, 12.296], [-4.472, -3.594, 12.363], [-11.539, -8.993, 13.171], [-5.44, -9.086, 13.104], [-5.004, -5.371, 13.347], [-4.806, 1.857, 13.387], [-5.232, -1.744, 13.182], [-8.741, -10.352, 13.384], [-9.036, -6.934, 13.345], [-9.288, -4.004, 13.647], [-2.553, -0.09, 13.286], [-2.568, -3.37, 13.308], [-16.094, -2.255, 15.374], [-9.89, -2.171, 15.368], [-11.944, -9.508, 15.626], [-14.136, -6.239, 15.633], [-14.266, -13.266, 15.588], [-16.102, -9.569, 15.442], [-18.455, -12.958, 15.587], [-11.387, -4.759, 19.045], [-13.134, -1.209, 18.847], [-14.055, -8.392, 19.11], [-15.91, -4.756, 19.075], [-16.632, -11.99, 19.088], [-18.482, -8.415, 19.086], [-14.845, -15.573, 19.099], [-13.682, -3.749, 22.511], [-9.167, -3.749, 22.511], [-16.391, -7.342, 22.511], [-11.876, -7.342, 22.511], [-19.1, -10.936, 22.511], [-14.585, -10.936, 22.511], [-17.294, -14.529, 22.511], [-15.789, -2.551, 26.013], [-11.274, -2.551, 26.013], [-12.177, -9.738, 26.013], [-13.983, -6.145, 26.013], [-14.886, -13.332, 26.013], [-16.692, -9.738, 26.013], [-19.402, -13.332, 26.013]]}, "structure_relaxed_by_DFT": {"cell_angstrom": [[-6.321, 3.593, 0.0], [-6.321, -14.374, 0.0], [0.0, 0.0, 31.513]], "elements": ["O", "O", "O", "O", "O", "O", "O", "O", "O", "O", "Zr", "Zr", "Zr", "Zr", "Zr", "Zr", "Zr", "Zr", "Zr", "Zr", "O", "O", "O", "O", "O", "O", "O", "O", "O", "O", "O", "O", "O", "O", "O", "O", "O", "O", "O", "O", "Zr", "Zr", "Zr", "Zr", "Zr", "Zr", "Zr", "Zr", "Zr", "Zr", "O", "O", "O", "O", "O", "O", "O", "O", "O", "O", "O", "O", "O", "O", "O", "O", "O", "O", "O", "O", "Zr", "Zr", "Zr", "Zr", "Zr", "Zr", "Zr", "Zr", "Zr", "Zr", "O", "O", "O", "O", "O", "O", "O", "O", "O", "O", "Sr", "Sr", "Sr", "Sr", "Sr", "Sr", "Sr", "Sr", "Sr", "Sr", "Sr", "Sr", "Sr", "Sr", "Sr", "Sr", "Sr", "Sr", "Sr", "Sr", "Sr", "Sr", "Sr", "Sr", "Sr", "Sr", "Sr", "Sr"], "positions_angstrom": [[-7.342, -8.796, 5.5], [-7.342, -5.202, 5.5], [-7.342, -1.609, 5.5], [-7.342, -12.389, 5.5], [-1.021, -1.609, 5.5], [-10.836, -10.736, 5.751], [-10.836, -7.143, 5.751], [-4.515, -7.143, 5.751], [-4.515, 0.044, 5.751], [-4.515, -3.549, 5.751], [-11.81, -8.908, 6.36], [-5.489, -8.908, 6.36], [-5.489, -5.314, 6.36], [-5.489, 1.873, 6.36], [-5.489, -1.721, 6.36], [-8.568, -10.854, 6.455], [-8.568, -7.261, 6.455], [-8.568, -3.668, 6.455], [-2.247, -0.074, 6.455], [-2.247, -3.668, 6.455], [-9.403, -8.99, 7.049], [-9.403, -5.397, 7.049], [-3.082, -5.397, 7.049], [-9.403, -12.584, 7.049], [-3.082, -1.803, 7.049], [-6.687, -10.671, 7.276], [-6.687, -7.078, 7.276], [-6.687, -3.484, 7.276], [-0.366, 0.109, 7.276], [-6.687, 0.109, 7.276], [-11.578, -8.886, 8.438], [-5.256, -8.886, 8.438], [-5.256, -5.293, 8.438], [-5.256, 1.894, 8.438], [-5.256, -1.7, 8.438], [-8.82, -10.78, 8.737], [-8.82, -7.187, 8.737], [-8.82, -3.594, 8.737], [-2.499, 0.0, 8.737], [-2.499, -3.594, 8.737], [-9.674, -8.984, 9.327], [-9.674, -5.39, 9.327], [-3.353, -5.39, 9.327], [-3.353, 1.797, 9.327], [-3.353, -1.797, 9.327], [-6.514, -10.78, 9.327], [-6.514, -7.187, 9.327], [-6.514, -3.594, 9.327], [-0.192, 0.0, 9.327], [-6.514, 0.0, 9.327], [-7.37, -8.972, 9.987], [-7.373, -5.36, 9.98], [-7.347, -1.77, 9.911], [-7.391, -12.594, 9.747], [-1.104, -1.786, 9.965], [-10.93, -10.727, 10.228], [-10.942, -7.098, 10.207], [-4.644, -7.112, 10.181], [-4.63, 0.134, 10.221], [-4.668, -3.586, 10.27], [-9.528, -8.9, 11.389], [-9.549, -5.288, 11.389], [-3.137, -5.423, 11.478], [-9.38, -12.454, 11.428], [-3.306, -1.719, 11.39], [-6.788, -10.902, 11.646], [-6.795, -7.137, 11.742], [-6.909, -3.533, 11.967], [-0.351, -0.006, 11.801], [-6.69, 0.135, 11.822], [-7.586, -9.06, 12.166], [-7.736, -5.376, 12.339], [-7.62, -1.577, 12.467], [-7.546, -12.647, 12.531], [-1.461, -1.673, 12.274], [-10.601, -10.786, 12.28], [-10.786, -7.21, 12.274], [-4.529, -7.233, 12.265], [-4.465, 0.041, 12.27], [-4.486, -3.586, 12.328], [-11.566, -9.003, 13.106], [-5.487, -9.065, 12.903], [-5.198, -5.396, 13.104], [-4.85, 1.851, 13.268], [-5.32, -1.756, 13.1], [-8.792, -10.432, 13.345], [-9.032, -6.994, 13.3], [-9.401, -3.949, 13.634], [-2.62, -0.03, 13.25], [-2.644, -3.44, 13.254], [-15.54, -2.288, 15.427], [-10.38, -2.324, 15.341], [-11.834, -9.56, 15.547], [-13.891, -6.278, 15.524], [-14.514, -13.486, 15.554], [-16.065, -9.602, 15.368], [-18.68, -13.136, 15.57], [-11.445, -4.973, 18.883], [-13.157, -1.38, 18.847], [-14.124, -8.551, 18.994], [-15.948, -4.942, 18.952], [-16.728, -12.144, 18.967], [-18.558, -8.587, 18.913], [-14.976, -15.774, 18.998], [-13.766, -3.861, 22.386], [-9.251, -3.861, 22.386], [-16.475, -7.454, 22.386], [-11.96, -7.454, 22.386], [-19.184, -11.048, 22.386], [-14.669, -11.048, 22.386], [-17.378, -14.641, 22.386], [-15.873, -2.663, 25.888], [-11.358, -2.663, 25.888], [-12.261, -9.85, 25.888], [-14.067, -6.256, 25.888], [-14.97, -13.443, 25.888], [-16.776, -9.85, 25.888], [-19.486, -13.443, 25.888]]}, "work_of_adhesion_is_capped": "The calculated work to part is larger than the metal's own work of cohesion, so the work of adhesion is the latter. The work to part is the interface's, and a margin of under about 0.1 J/m² doesn't settle which would break first.", "notes_on_the_results": {"warnings": ["The ceramic's top, from which the height is taken, is at its highest O, and 0.49 Å above the bare face's. Of the atoms in its outer 1 Å, 9 of 10 O have risen by 0.11 to 0.49 Å and 3 of 10 Zr have risen by 0.14 to 0.34 Å. The rest have kept their heights within 0.1 Å.", "By PET-MAD's energies of known phases, these two would react, by 0.21 eV an atom. This is their contact before any new phase has grown."]}, "run_times": ["search of a film's placings with PET-MAD (118 atoms): 167 s on 16 vCPUs (Intel Xeon).", "r²SCAN+rVV10 relaxation of a slab, 5 runs (28 to 118 atoms): 51 to 877 s each on 16 vCPUs (Intel Xeon).", "r²SCAN+rVV10 levels of a slab (118 atoms): 104 s on 16 vCPUs (Intel Xeon)."]}